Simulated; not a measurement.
{"formula": "LaOF", "space_group": "Pnma", "property": "band gap", "method": {"name": "HSE06, without phonons or spin–orbit coupling, but for the values that name the coupling", "program": "dft"}, "notes": ["Coordinates of k are in the reciprocal axes of the conventional cell."], "caution": "The crystal's structure or ground state is in some doubt; see the notes after the results.", "values": {"band_gap_eV": 6.5, "gap_type": "indirect", "valence_top_at": "zone-boundary point k = (0, 0, 0.5)", "conduction_bottom_at": "zone-boundary point k = (0, 0.5, 0.5)", "least_direct_gap_eV": 6.56, "least_direct_gap_at": "zone-boundary point k = (0, 0.5, 0)", "band_gap_with_spin_orbit_eV": 6.49}, "structure": {"cell": {"a": 8.123, "b": 4.049, "c": 5.787}, "sites": [["La", "4c", 0.1276, 0.25, 0.2152], ["O", "4c", 0.3633, 0.25, 0.4867], ["F", "4c", 0.3922, 0.25, 0.987]], "relaxed_in": "r²SCAN", "starting_structure": "a calculated one from the Open Quantum Materials Database"}, "ground_state": {"method": "r²SCAN", "program": "dft", "energy_above_hull_meV_per_atom": 16, "band_gap_eV": 5.17, "magnetic_order": "none"}, "notes_on_the_results": {"notes": ["The gap with spin–orbit coupling is HSE06's, less the 0.01 eV that the coupling takes from the gap in r²SCAN on this structure.", "The remaining notes are on the crystal's structure and ground state.", "The crystal lies 16 meV per atom above another structure of this formula, one from the Materials Project in space group P4/nmm."], "on_the_method": {"known_error": "In our tests on 19 crystals other than halides to which it gave over 6 eV, HSE06 missed the measured gap, mostly an edge of absorption, by 0.65 eV on average, and was usually too narrow."}}, "run_times": {"this_property": ["HSE06 single point with band energies (12 atoms, 32 k-points, bands at 3 k-points): 11 s on 16 vCPUs (AMD EPYC).", "r²SCAN+SOC single point with band energies (12 atoms, 48 k-points, with a search for the band edges over many further k-points): 12 s on 16 vCPUs (AMD EPYC).", "Together these used 6.1 vCPU-minutes.", "Of these, the runs added for a study of the band edges with spin–orbit coupling (methods run: r²SCAN+SOC) used 3.2 vCPU-minutes.", "A calculation may also rest on runs that weren't added for it."]}}